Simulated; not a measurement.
{"formula": "Rb3Np3ZrS8", "space_group": "R-3m", "property": "refractive index and optical absorption", "method": {"name": "r²SCAN+rVV10 by independent particles, moved to HSE06's gap, without excitons, local fields, phonons or spin–orbit coupling", "program": "dft", "known_error": "In our test on PbTe, whose gap spin–orbit coupling nearly closes, this method falsely made it a solar cell of 28% efficiency."}, "notes": ["Spin–orbit coupling, which is left out, splits a partly filled f shell, and may change the gap and this spectrum markedly.", "The onsets share the error of HSE06's gap. We have no test on such magnets, and in our tests on four magnetic dioxides of actinides HSE06 missed the measured gap by 0.3 eV on average.", "The remaining notes are on the crystal's structure and ground state.", "A partly filled 5f shell has several states in r²SCAN, and a calculation can end in one that is up to 0.1 eV per atom above the lowest, with another gap and another ranking of the magnetic orders.", "The ground state's moments on neptunium are the spins alone, without the orbital moments that spin–orbit coupling brings. The real moments on neptunium, and their order, may be quite different, or they may vanish.", "r²SCAN puts the filled 5f levels of neptunium too high and the empty ones too low, so the real gap may be much wider than r²SCAN's.", "With spin–orbit coupling a gap in r²SCAN+rVV10 is usually too narrow, so it needn't be nearer the real one than the gap without.", "r²SCAN+rVV10 can choose the wrong magnetic order, or give one to a crystal that really has none."], "caution": "Some of these results are doubtful; see the notes after them.", "structure": {"cell": {"a": 8.099, "c": 23.141}, "sites": [["Rb", "9d", 0.5, 0, 0.5], ["Np", "9e", 0.5, 0, 0], ["Zr", "3a", 0, 0, 0], ["S", "6c", 0, 0, 0.2678], ["S", "18h", 0.1555, 0.8445, 0.062]], "relaxed_in": "r²SCAN+rVV10", "starting_structure": "a calculated one from the Alexandria database"}, "values": {"refractive_index_at_long_wavelengths": 2.55, "electronic_permittivity": 6.5, "refractive_index_at_589_nm": 2.62, "refractive_index_at_589_nm_by_polarisation": {"across c": 2.85, "along c": 2.22}, "birefringence_at_long_wavelengths": 0.62, "birefringence_at_589_nm": 0.631, "abbe_number": null, "onset_of_direct_absorption_at_1_per_μm_eV": 1.07, "onset_above_band_gap_eV": 0.12, "onset_of_direct_absorption_at_10_per_μm_eV": 1.61, "direct_absorption_at_589_nm_per_μm": 19, "efficiency_of_an_ideal_solar_cell_0.5_μm_thick_by_direct_absorption_percent": 27.4}, "ground_state": {"method": "r²SCAN+rVV10", "program": "dft", "energy_above_hull_meV_per_atom": 12, "magnetic_order": "ferromagnetic", "kind_of_order_is_decided_in_this_method": false}, "notes_on_the_results": {"notes": ["Spin–orbit coupling takes much of r²SCAN+rVV10's gap, so this spectrum, which lacks it, may be far from the real one.", "Every transition is moved up by 0.74 eV, which makes the least direct gap 0.95 eV, as in HSE06. That is also its band gap.", "The transition across r²SCAN+rVV10's least direct gap, at Γ, is weak: its Kane energy 2|p|²/m is 0.14 eV, as a mean over polarisations (0.21 across c and 0.00 along c). That is summed over the 2 transitions within about 0.03 eV of the lowest. The first transition at that point whose mean Kane energy is 1 eV or more lies 1.16 eV higher.", "Some polarisation reaches 1 per μm at 0.98 eV, and at 2.05 eV all of them do, a spread of 1.07 eV. By axis, it is first reached at 0.98 eV across c and 2.05 eV along c.", "Up to 8 eV, the mean ε₂, smoothed by 0.1 eV, has peaks of 5.0 at 2.2 eV, 4.6 at 4.1 eV, 4.8 at 5.1 eV and 4.6 at 5.6 eV.", "Light of 589 nm lies above the direct gap, so the index there is the real part of a complex one, which we haven't tested and which can change fast with the wavelength. The mean index doesn't rise from 656 nm to 486, where it is 2.83 and 1.85, so it has no Abbe number.", "Sunlight (AM1.5G) offers 50.7 mA/cm² above the band gap of 0.95 eV, of which a film 500 nm thick on a mirror, with no reflection at its front, absorbs 44.8. With only the radiative loss of a perfect absorber with that gap, a film's efficiency would be 27.4%. That is as uncertain as the absorption near the edge.", "The shift exceeds the gap that it corrects, so the strength of the absorption near the edge is uncertain. Where that absorption is strong, the index is uncertain too, even at long wavelengths. In a magnet one shift for all transitions is crude, and those within an ion's own shell, which colour many such crystals, are missing. With Np, spin–orbit coupling could lower the edge by anything from almost nothing to about 1.2 eV, and no value from this spectrum is corrected for that. If p, d or f levels of Np form a band edge, spin–orbit coupling mixes them, which can brighten a weak or forbidden transition, though not one that parity forbids, and can shrink the spread between polarisations. r²SCAN+rVV10 misplaces the f levels of Np, so the transitions from or to them are unreliable.", "The remaining notes are on the crystal's structure and ground state.", "The magnetic order is undecided, since the lowest states are too close to rank with confidence.", "The gap depends on the order: in r²SCAN+rVV10 and on the same k-points, another state, with opposed spins and no net moment, has a gap that is 0.09 eV wider."]}, "run_times": {"this_property": ["HSE06 single point with band energies, 3 runs (15 atoms, 16 k-points, spin-polarised): from 8.2 min (bands at 2 k-points) to 18 min (bands at 3 k-points) on 16 vCPUs (Intel Xeon), summing to 35 min.", "PBEsol+U single point, 3 runs (15 atoms, 9 k-points, spin-polarised): 45 s to 4.4 min each on 4 vCPUs (Intel Xeon), summing to 6.5 min.", "PBEsol+U search for the lowest filling of the orbitals (15 atoms, 9 k-points, spin-polarised, light settings): 4.7 min on 4 vCPUs (Intel Xeon).", "r²SCAN+rVV10 single point with independent-particle optics, 2 runs (15 atoms, 100 k-points, spin-polarised): 1.9 min (1 k-point for the optics, 61 empty bands) and 6.4 min (119 empty bands, k·p interpolation between the k-points) on 16 vCPUs (Intel Xeon).", "Together these used 12 vCPU-hours."]}}